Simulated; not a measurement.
{"material": "amorphous Ga₀.₆Hf₀.₄O₁.₂₄N₀.₃₁ on GaN", "family": "amorphous insulators on GaN and silicon carbide", "design": {"channel": "GaN", "host": "Ga", "guest": "Hf", "share": 0.4, "nitrogen": 0.2}, "what": "one periodic stack of amorphous Ga₀.₆Hf₀.₄O₁.₂₄N₀.₃₁ and GaN(0001), with two interfaces", "formula": "Ga148Hf19H18N136O65", "method": "Quenched from the melt with the learned potential PET-MAD, and partly relaxed in r²SCAN with the channel's inner planes held. The barriers use this stack's line-up, HSE06 edges for the channel, and dielectric-dependent PBE0 edges for the vibrating glass. The channel is two mirrored halves, whose backs are capped with hydrogen and face each other across a gap.", "check_against_measurements": {"summary": "Barriers for holes were compared with 18 photoemission values from three groups, mostly of simple oxides on GaN. A change of insulator within one group's values was 0.63 eV off, against 1.03 eV for predicting no change, but among the metal oxides alone it was hardly better than predicting no change. Barriers for electrons failed the same check (1.6 eV off, no better than no change), and oxynitrides, the interface's own dipole and the other properties are unchecked.", "properties": {"barrier for holes": {"bar": "missed, with an error in a change of 0.63 eV, where 0.5 was allowed and predicting no change gives 1.03", "least_change_taken_as_resolved": "0.65 eV"}}, "failed": {"barrier for electrons": "an error in a change of 1.63 eV, against a bar of 0.50 and 1.60 for predicting no change"}}, "known_limit": "Against 12 measured cases on GaN and SiC, ten of this method's conduction edges were within about 0.8 eV, as often high as low. MgO's was about 3 eV too low, and that of an oxide of Al and Ti 1.5 eV too high. So a change in the barrier for electrons between insulators was no better than predicting none.", "caveats": ["By our own rule, a cell is partly crystallised if its cations' strongest Bragg peak is over half a perfect crystal's. Glassy ones have 0.15 to 0.4 of it, and some lie between.", "The hybrid's gaps of these glasses can miss those of real films by about 2 eV either way. Silica's is 9.9 eV against a measured 8.9 (Afanas'ev and Stesmans, 2000), and MgO's barriers on GaN are 2.3 eV for holes and 0.1 for electrons, against a measured 1.2 and 2.8 (Supardan and colleagues, 2019)."], "against_photoemission": "This very pair wasn't compared. In the check's Ga₂O₃ on GaN, the insulator's conduction edge over the channel's valence edge is 0.38 eV below one group's measured value, and the barrier for holes is within 0.1 eV of one group's measured value. Nitrogen moves the valence edge, and this design may miss by another amount.", "quench_ps": 14.4, "partly_crystallised": false, "strongest_bragg_peak_of_the_cations": 0.2, "barriers_ev": {"electrons": 0.754, "holes": 0.729}, "r2scan_gap_at_one_k_point_ev": 2.062, "largest_force_left_ev_angstrom": 0.117, "structure_from_learned_potential": {"lattice_angstrom": [[9.567, 5.524, 0.0], [-9.567, 5.524, 0.0], [0.0, 0.0, 46.339]], "sites_fractional": [["Ga", 0.9963, 0.4993, 0.6025], ["Ga", 0.1658, 0.8299, 0.6053], ["Ga", 0.0012, 0.9976, 0.6062], ["Ga", 0.1666, 0.326, 0.6083], ["Ga", 0.3331, 0.6633, 0.6041], ["Ga", 0.3326, 0.1669, 0.6015], ["Ga", 0.5058, 0.5042, 0.6065], ["Ga", 0.6624, 0.8294, 0.6054], ["Ga", 0.4991, 0.0004, 0.6055], ["Ga", 0.6658, 0.3338, 0.6036], ["Ga", 0.834, 0.6688, 0.6075], ["Ga", 0.8347, 0.1713, 0.6047], ["N", 0.1665, 0.6646, 0.591], ["N", 0.3322, 0.9964, 0.5916], ["N", 0.163, 0.164, 0.5909], ["N", 0.3316, 0.4939, 0.5927], ["N", 0.4976, 0.8338, 0.5914], ["N", 0.5018, 0.3367, 0.5905], ["N", 0.6689, 0.6692, 0.5914], ["N", 0.8325, 0.0001, 0.5934], ["N", 0.666, 0.1656, 0.591], ["N", 0.8305, 0.5014, 0.5909], ["N", 0.0011, 0.8324, 0.5917], ["N", 0.0045, 0.3333, 0.5922], ["Ga", 0.1671, 0.667, 0.549], ["Ga", 0.3332, 0.9987, 0.5492], ["Ga", 0.1653, 0.1665, 0.5492], ["Ga", 0.333, 0.4981, 0.5501], ["Ga", 0.4999, 0.8336, 0.5493], ["Ga", 0.5009, 0.335, 0.5489], ["Ga", 0.6671, 0.6666, 0.5497], ["Ga", 0.8333, 0.9995, 0.5501], ["Ga", 0.6664, 0.1664, 0.5491], ["Ga", 0.8325, 0.5009, 0.5491], ["Ga", 0.9997, 0.8329, 0.5498], ["Ga", 0.0015, 0.333, 0.5496], ["N", 0.0, 0.5, 0.5356], ["N", 0.1667, 0.8333, 0.5356], ["N", 0.0, 0.0, 0.5356], ["N", 0.1667, 0.3333, 0.5356], ["N", 0.3333, 0.6667, 0.5356], ["N", 0.3333, 0.1667, 0.5356], ["N", 0.5, 0.5, 0.5356], ["N", 0.6667, 0.8333, 0.5356], ["N", 0.5, 0.0, 0.5356], ["N", 0.6667, 0.3333, 0.5356], ["N", 0.8333, 0.6667, 0.5356], ["N", 0.8333, 0.1667, 0.5356], ["Ga", 0.0, 0.5, 0.4934], ["Ga", 0.1667, 0.8333, 0.4934], ["Ga", 0.0, 0.0, 0.4934], ["Ga", 0.1667, 0.3333, 0.4934], ["Ga", 0.3333, 0.6667, 0.4934], ["Ga", 0.3333, 0.1667, 0.4934], ["Ga", 0.5, 0.5, 0.4934], ["Ga", 0.6667, 0.8333, 0.4934], ["Ga", 0.5, 0.0, 0.4934], ["Ga", 0.6667, 0.3333, 0.4934], ["Ga", 0.8333, 0.6667, 0.4934], ["Ga", 0.8333, 0.1667, 0.4934], ["N", 0.1667, 0.6667, 0.4796], ["N", 0.3333, 1.0, 0.4796], ["N", 0.1667, 0.1667, 0.4796], ["N", 0.3333, 0.5, 0.4796], ["N", 0.5, 0.8333, 0.4796], ["N", 0.5, 0.3333, 0.4796], ["N", 0.6667, 0.6667, 0.4796], ["N", 0.8333, 1.0, 0.4796], ["N", 0.6667, 0.1667, 0.4796], ["N", 0.8333, 0.5, 0.4796], ["N", 0.0, 0.8333, 0.4796], ["N", 1.0, 0.3333, 0.4796], ["Ga", 0.1667, 0.6667, 0.4373], ["Ga", 0.3333, 1.0, 0.4373], ["Ga", 0.1667, 0.1667, 0.4373], ["Ga", 0.3333, 0.5, 0.4373], ["Ga", 0.5, 0.8333, 0.4373], ["Ga", 0.5, 0.3333, 0.4373], ["Ga", 0.6667, 0.6667, 0.4373], ["Ga", 0.8333, 1.0, 0.4373], ["Ga", 0.6667, 0.1667, 0.4373], ["Ga", 0.8333, 0.5, 0.4373], ["Ga", 0.0, 0.8333, 0.4373], ["Ga", 1.0, 0.3333, 0.4373], ["N", 0.0, 0.5, 0.4235], ["N", 0.1667, 0.8333, 0.4235], ["N", 0.0, 0.0, 0.4235], ["N", 0.1667, 0.3333, 0.4235], ["N", 0.3333, 0.6667, 0.4235], ["N", 0.3333, 0.1667, 0.4235], ["N", 0.5, 0.5, 0.4235], ["N", 0.6667, 0.8333, 0.4235], ["N", 0.5, 0.0, 0.4235], ["N", 0.6667, 0.3333, 0.4235], ["N", 0.8333, 0.6667, 0.4235], ["N", 0.8333, 0.1667, 0.4235], ["Ga", 0.0, 0.5, 0.3813], ["Ga", 0.1667, 0.8333, 0.3813], ["Ga", 0.0, 0.0, 0.3813], ["Ga", 0.1667, 0.3333, 0.3813], ["Ga", 0.3333, 0.6667, 0.3813], ["Ga", 0.3333, 0.1667, 0.3813], ["Ga", 0.5, 0.5, 0.3813], ["Ga", 0.6667, 0.8333, 0.3813], ["Ga", 0.5, 0.0, 0.3813], ["Ga", 0.6667, 0.3333, 0.3813], ["Ga", 0.8333, 0.6667, 0.3813], ["Ga", 0.8333, 0.1667, 0.3813], ["N", 0.1667, 0.6667, 0.3675], ["N", 0.3333, 1.0, 0.3675], ["N", 0.1667, 0.1667, 0.3675], ["N", 0.3333, 0.5, 0.3675], ["N", 0.5, 0.8333, 0.3675], ["N", 0.5, 0.3333, 0.3675], ["N", 0.6667, 0.6667, 0.3675], ["N", 0.8333, 1.0, 0.3675], ["N", 0.6667, 0.1667, 0.3675], ["N", 0.8333, 0.5, 0.3675], ["N", 0.0, 0.8333, 0.3675], ["N", 1.0, 0.3333, 0.3675], ["H", 0.3333, 1.0, 0.3455], ["H", 0.1667, 0.1667, 0.3455], ["H", 0.3333, 0.5, 0.3455], ["H", 0.5, 0.8333, 0.3455], ["H", 0.6667, 0.6667, 0.3455], ["H", 0.6667, 0.1667, 0.3455], ["H", 0.8333, 0.5, 0.3455], ["H", 0.0, 0.8333, 0.3455], ["H", 1.0, 0.3333, 0.3455], ["Ga", 0.9982, 0.507, 0.9991], ["Ga", 0.1659, 0.8363, 0.9994], ["Ga", 0.0014, 0.0052, 0.999], ["Ga", 0.1646, 0.3357, 0.9988], ["Ga", 0.3312, 0.6652, 0.0023], ["Ga", 0.3363, 0.1686, 0.003], ["Ga", 0.4945, 0.4966, 0.0004], ["Ga", 0.6723, 0.838, 0.0035], ["Ga", 0.5018, 0.9992, 0.0016], ["Ga", 0.6678, 0.3393, 0.9979], ["Ga", 0.8336, 0.6709, 0.9969], ["Ga", 0.8362, 0.1745, 0.9983], ["N", 0.167, 0.6703, 0.0141], ["N", 0.3352, 0.0004, 0.0146], ["N", 0.1669, 0.1694, 0.0134], ["N", 0.3314, 0.4986, 0.0144], ["N", 0.5008, 0.8321, 0.0146], ["N", 0.5029, 0.3358, 0.0146], ["N", 0.6648, 0.6653, 0.013], ["N", 0.8369, 0.0089, 0.014], ["N", 0.6676, 0.1706, 0.0124], ["N", 0.8327, 0.5061, 0.0134], ["N", 0.9975, 0.8366, 0.013], ["N", 0.0004, 0.3393, 0.0133], ["Ga", 0.1659, 0.6668, 0.056], ["Ga", 0.333, 0.9993, 0.0564], ["Ga", 0.166, 0.167, 0.0559], ["Ga", 0.3329, 0.499, 0.0563], ["Ga", 0.4998, 0.833, 0.0568], ["Ga", 0.5015, 0.334, 0.0563], ["Ga", 0.6671, 0.6654, 0.0558], ["Ga", 0.8351, 0.0026, 0.0562], ["Ga", 0.6677, 0.1682, 0.0554], ["Ga", 0.8334, 0.5012, 0.0553], ["Ga", 0.9992, 0.8334, 0.0553], ["Ga", 0.0003, 0.3344, 0.0555], ["N", 0.0, 0.5, 0.0699], ["N", 0.1667, 0.8333, 0.0699], ["N", 0.0, 0.0, 0.0699], ["N", 0.1667, 0.3333, 0.0699], ["N", 0.3333, 0.6667, 0.0699], ["N", 0.3333, 0.1667, 0.0699], ["N", 0.5, 0.5, 0.0699], ["N", 0.6667, 0.8333, 0.0699], ["N", 0.5, 0.0, 0.0699], ["N", 0.6667, 0.3333, 0.0699], ["N", 0.8333, 0.6667, 0.0699], ["N", 0.8333, 0.1667, 0.0699], ["Ga", 0.0, 0.5, 0.1121], ["Ga", 0.1667, 0.8333, 0.1121], ["Ga", 0.0, 0.0, 0.1121], ["Ga", 0.1667, 0.3333, 0.1121], ["Ga", 0.3333, 0.6667, 0.1121], ["Ga", 0.3333, 0.1667, 0.1121], ["Ga", 0.5, 0.5, 0.1121], ["Ga", 0.6667, 0.8333, 0.1121], ["Ga", 0.5, 0.0, 0.1121], ["Ga", 0.6667, 0.3333, 0.1121], ["Ga", 0.8333, 0.6667, 0.1121], ["Ga", 0.8333, 0.1667, 0.1121], ["N", 0.1667, 0.6667, 0.1259], ["N", 0.3333, 1.0, 0.1259], ["N", 0.1667, 0.1667, 0.1259], ["N", 0.3333, 0.5, 0.1259], ["N", 0.5, 0.8333, 0.1259], ["N", 0.5, 0.3333, 0.1259], ["N", 0.6667, 0.6667, 0.1259], ["N", 0.8333, 1.0, 0.1259], ["N", 0.6667, 0.1667, 0.1259], ["N", 0.8333, 0.5, 0.1259], ["N", 0.0, 0.8333, 0.1259], ["N", 1.0, 0.3333, 0.1259], ["Ga", 0.1667, 0.6667, 0.1681], ["Ga", 0.3333, 1.0, 0.1681], ["Ga", 0.1667, 0.1667, 0.1681], ["Ga", 0.3333, 0.5, 0.1681], ["Ga", 0.5, 0.8333, 0.1681], ["Ga", 0.5, 0.3333, 0.1681], ["Ga", 0.6667, 0.6667, 0.1681], ["Ga", 0.8333, 1.0, 0.1681], ["Ga", 0.6667, 0.1667, 0.1681], ["Ga", 0.8333, 0.5, 0.1681], ["Ga", 0.0, 0.8333, 0.1681], ["Ga", 1.0, 0.3333, 0.1681], ["N", 0.0, 0.5, 0.182], ["N", 0.1667, 0.8333, 0.182], ["N", 0.0, 0.0, 0.182], ["N", 0.1667, 0.3333, 0.182], ["N", 0.3333, 0.6667, 0.182], ["N", 0.3333, 0.1667, 0.182], ["N", 0.5, 0.5, 0.182], ["N", 0.6667, 0.8333, 0.182], ["N", 0.5, 0.0, 0.182], ["N", 0.6667, 0.3333, 0.182], ["N", 0.8333, 0.6667, 0.182], ["N", 0.8333, 0.1667, 0.182], ["Ga", 0.0, 0.5, 0.2242], ["Ga", 0.1667, 0.8333, 0.2242], ["Ga", 0.0, 0.0, 0.2242], ["Ga", 0.1667, 0.3333, 0.2242], ["Ga", 0.3333, 0.6667, 0.2242], ["Ga", 0.3333, 0.1667, 0.2242], ["Ga", 0.5, 0.5, 0.2242], ["Ga", 0.6667, 0.8333, 0.2242], ["Ga", 0.5, 0.0, 0.2242], ["Ga", 0.6667, 0.3333, 0.2242], ["Ga", 0.8333, 0.6667, 0.2242], ["Ga", 0.8333, 0.1667, 0.2242], ["N", 0.1667, 0.6667, 0.238], ["N", 0.3333, 1.0, 0.238], ["N", 0.1667, 0.1667, 0.238], ["N", 0.3333, 0.5, 0.238], ["N", 0.5, 0.8333, 0.238], ["N", 0.5, 0.3333, 0.238], ["N", 0.6667, 0.6667, 0.238], ["N", 0.8333, 1.0, 0.238], ["N", 0.6667, 0.1667, 0.238], ["N", 0.8333, 0.5, 0.238], ["N", 0.0, 0.8333, 0.238], ["N", 1.0, 0.3333, 0.238], ["H", 0.3333, 1.0, 0.26], ["H", 0.1667, 0.1667, 0.26], ["H", 0.3333, 0.5, 0.26], ["H", 0.5, 0.8333, 0.26], ["H", 0.6667, 0.6667, 0.26], ["H", 0.6667, 0.1667, 0.26], ["H", 0.8333, 0.5, 0.26], ["H", 0.0, 0.8333, 0.26], ["H", 1.0, 0.3333, 0.26], ["Ga", 0.1617, 0.5154, 0.9434], ["Ga", 0.2733, 0.8705, 0.7777], ["O", 0.6531, 0.7586, 0.8558], ["O", 0.741, 0.4598, 0.6925], ["O", 0.6034, 0.7005, 0.9167], ["N", 0.2362, 0.9816, 0.8047], ["O", 0.3598, 0.6932, 0.8672], ["O", 0.023, 0.4612, 0.7939], ["O", 0.4816, 0.964, 0.9613], ["O", 0.8811, 0.8973, 0.8032], ["Ga", 0.1168, 0.0108, 0.8875], ["Ga", 0.3388, 0.0036, 0.9484], ["O", 0.4605, 0.34, 0.8001], ["Hf", 0.8378, 0.3588, 0.9342], ["O", 0.9435, 0.9914, 0.7467], ["O", 0.6276, 0.2493, 0.7466], ["Hf", 0.5094, 0.8068, 0.9423], ["O", 0.3398, 0.6511, 0.9611], ["O", 0.6632, 0.3213, 0.6441], ["O", 0.5208, 0.3646, 0.9071], ["O", 0.6434, 0.6793, 0.6962], ["Ga", 0.9565, 0.3656, 0.8279], ["O", 0.9794, 0.0211, 0.9588], ["N", 0.054, 0.0395, 0.8521], ["O", 0.3554, 0.4768, 0.8807], ["O", 0.3478, 0.1807, 0.6405], ["O", 0.284, 0.4604, 0.7591], ["Hf", 0.0114, 0.8238, 0.6707], ["O", 0.0559, 0.5605, 0.8542], ["O", 0.6819, 0.8592, 0.9629], ["N", 0.0051, 0.5265, 0.9581], ["Ga", 0.3412, 0.2821, 0.7199], ["O", 0.979, 0.4952, 0.6424], ["O", 0.2927, 0.6407, 0.698], ["O", 0.4652, 0.9819, 0.8517], ["N", 0.3341, 0.7422, 0.7834], ["O", 0.2722, 0.1335, 0.7473], ["Ga", 0.004, 0.1943, 0.9363], ["O", 0.4409, 0.0044, 0.7559], ["N", 0.1928, 0.6728, 0.9107], ["Hf", 0.1502, 0.6251, 0.6671], ["Hf", 0.8323, 0.351, 0.6708], ["O", 0.9872, 0.8504, 0.9091], ["O", 0.3944, 0.0338, 0.9107], ["O", 0.0617, 0.3289, 0.8542], ["O", 0.8298, 0.1915, 0.6452], ["Hf", 0.8399, 0.8611, 0.9342], ["O", 0.8595, 0.0196, 0.688], ["O", 0.7991, 0.3729, 0.8395], ["Ga", 0.5249, 0.7925, 0.781], ["O", 0.8458, 0.5131, 0.7488], ["O", 0.6235, 0.8289, 0.6449], ["N", 0.8426, 0.6852, 0.6477], ["Ga", 0.3616, 0.3442, 0.6611], ["N", 0.8298, 0.6887, 0.9549], ["Hf", 0.7234, 0.7112, 0.8226], ["Hf", 0.0324, 0.7049, 0.9333], ["O", 0.8478, 0.5293, 0.9045], ["Hf", 0.8401, 0.0314, 0.7796], ["Ga", 0.0504, 0.9199, 0.8225], ["Ga", 0.5758, 0.3337, 0.8298], ["O", 0.0357, 0.3769, 0.9123], ["O", 0.2094, 0.9176, 0.8689], ["Ga", 0.0611, 0.1235, 0.6765], ["O", 0.6944, 0.2132, 0.903], ["O", 0.5398, 0.9012, 0.9035], ["N", 0.1687, 0.3406, 0.9571], ["Ga", 0.3383, 0.0437, 0.8396], ["Hf", 0.6276, 0.0677, 0.7351], ["N", 0.4982, 0.3905, 0.7443], ["Hf", 0.1901, 0.4444, 0.7162], ["Hf", 0.7707, 0.8642, 0.7179], ["O", 0.8562, 0.21, 0.9576], ["O", 0.1735, 0.2903, 0.6493], ["O", 0.4752, 0.4605, 0.9598], ["Hf", 0.4514, 0.1934, 0.7711], ["N", 0.6896, 0.3699, 0.9573], ["N", 0.2072, 0.1889, 0.9078], ["Ga", 0.9833, 0.677, 0.7313], ["Ga", 0.4915, 0.1771, 0.6598], ["O", 0.3483, 0.1665, 0.9627], ["N", 0.6707, 0.9132, 0.7508], ["Hf", 0.6838, 0.0094, 0.6662], ["Ga", 0.463, 0.4838, 0.7743], ["Ga", 0.6844, 0.5707, 0.6686], ["O", 0.1552, 0.7994, 0.6457], ["O", 0.6938, 0.1684, 0.6948], ["Ga", 0.1013, 0.9829, 0.736], ["O", 0.7672, 0.0896, 0.8563], ["N", 0.5108, 0.516, 0.6476], ["Ga", 0.5084, 0.6648, 0.8798], ["O", 0.8584, 0.0466, 0.9122], ["O", 0.9202, 0.1852, 0.8102], ["Hf", 0.1717, 0.5099, 0.8794], ["O", 0.5151, 0.028, 0.6469], ["O", 0.65, 0.9523, 0.8038], ["N", 0.5738, 0.6552, 0.7909], ["O", 0.5753, 0.8803, 0.6984], ["Ga", 0.6675, 0.4199, 0.7294], ["O", 0.9259, 0.7299, 0.835], ["O", 0.0644, 0.6955, 0.6955], ["O", 0.0191, 0.9912, 0.6458], ["Ga", 0.2044, 0.5614, 0.7762], ["Ga", 0.6245, 0.0617, 0.8293], ["Hf", 0.337, 0.8491, 0.8852], ["Ga", 0.2995, 0.2851, 0.9432], ["Ga", 0.3524, 0.3085, 0.882], ["O", 0.1506, 0.245, 0.7097], ["Ga", 0.715, 0.059, 0.8942], ["O", 0.68, 0.5202, 0.8409], ["O", 0.8977, 0.7732, 0.7137], ["O", 0.3234, 0.6537, 0.6441], ["Hf", 0.4716, 0.6669, 0.676], ["Hf", 0.8745, 0.5587, 0.8595], ["O", 0.8297, 0.1996, 0.7544], ["Ga", 0.5248, 0.2036, 0.8944], ["O", 0.1194, 0.0048, 0.6958], ["O", 0.5707, 0.1794, 0.8089], ["N", 0.1707, 0.8525, 0.959], ["O", 0.3668, 0.4629, 0.6951], ["Ga", 0.9137, 0.3914, 0.7601], ["O", 0.0284, 0.4208, 0.6893], ["O", 0.1154, 0.8299, 0.7521], ["N", 0.4398, 0.2235, 0.859], ["Ga", 0.959, 0.1328, 0.8469], ["O", 0.0865, 0.5151, 0.7426], ["O", 0.4374, 0.258, 0.689], ["Hf", 0.6477, 0.5059, 0.9374]]}, "structure_after_r2scan": {"lattice_angstrom": [[9.567, 5.524, 0.0], [-9.567, 5.524, 0.0], [0.0, 0.0, 46.339]], "sites_fractional": [["Ga", 0.9951, 0.4981, 0.6029], ["Ga", 0.1646, 0.8288, 0.6056], ["Ga", 0.0008, 0.9971, 0.6063], ["Ga", 0.1661, 0.3254, 0.6083], ["Ga", 0.3322, 0.6625, 0.6043], ["Ga", 0.3316, 0.1658, 0.6018], ["Ga", 0.5049, 0.5032, 0.6067], ["Ga", 0.6617, 0.829, 0.6053], ["Ga", 0.498, 0.9997, 0.6057], ["Ga", 0.6649, 0.3326, 0.6039], ["Ga", 0.8328, 0.6681, 0.6078], ["Ga", 0.8337, 0.17, 0.6051], ["N", 0.1654, 0.6636, 0.5912], ["N", 0.3313, 0.9957, 0.5917], ["N", 0.1628, 0.1635, 0.591], ["N", 0.3312, 0.4936, 0.5927], ["N", 0.4965, 0.8332, 0.5915], ["N", 0.501, 0.3356, 0.5906], ["N", 0.6677, 0.6684, 0.5914], ["N", 0.8321, 0.9996, 0.5934], ["N", 0.6653, 0.1648, 0.5911], ["N", 0.8297, 0.5003, 0.5911], ["N", 0.0003, 0.8317, 0.5918], ["N", 0.0034, 0.3323, 0.5925], ["Ga", 0.1669, 0.6668, 0.5492], ["Ga", 0.3331, 0.9987, 0.5494], ["Ga", 0.1653, 0.1665, 0.5493], ["Ga", 0.3329, 0.4981, 0.5502], ["Ga", 0.4997, 0.8337, 0.5494], ["Ga", 0.5009, 0.335, 0.5491], ["Ga", 0.6671, 0.6666, 0.5497], ["Ga", 0.8333, 0.9997, 0.5502], ["Ga", 0.6664, 0.1663, 0.5492], ["Ga", 0.8324, 0.5009, 0.5493], ["Ga", 0.9996, 0.8328, 0.5499], ["Ga", 0.0014, 0.333, 0.5498], ["N", 0.0, 0.5, 0.5356], ["N", 0.1667, 0.8333, 0.5356], ["N", 0.0, 0.0, 0.5356], ["N", 0.1667, 0.3333, 0.5356], ["N", 0.3333, 0.6667, 0.5356], ["N", 0.3333, 0.1667, 0.5356], ["N", 0.5, 0.5, 0.5356], ["N", 0.6667, 0.8333, 0.5356], ["N", 0.5, 0.0, 0.5356], ["N", 0.6667, 0.3333, 0.5356], ["N", 0.8333, 0.6667, 0.5356], ["N", 0.8333, 0.1667, 0.5356], ["Ga", 0.0, 0.5, 0.4934], ["Ga", 0.1667, 0.8333, 0.4934], ["Ga", 0.0, 0.0, 0.4934], ["Ga", 0.1667, 0.3333, 0.4934], ["Ga", 0.3333, 0.6667, 0.4934], ["Ga", 0.3333, 0.1667, 0.4934], ["Ga", 0.5, 0.5, 0.4934], ["Ga", 0.6667, 0.8333, 0.4934], ["Ga", 0.5, 0.0, 0.4934], ["Ga", 0.6667, 0.3333, 0.4934], ["Ga", 0.8333, 0.6667, 0.4934], ["Ga", 0.8333, 0.1667, 0.4934], ["N", 0.1667, 0.6667, 0.4796], ["N", 0.3333, 1.0, 0.4796], ["N", 0.1667, 0.1667, 0.4796], ["N", 0.3333, 0.5, 0.4796], ["N", 0.5, 0.8333, 0.4796], ["N", 0.5, 0.3333, 0.4796], ["N", 0.6667, 0.6667, 0.4796], ["N", 0.8333, 1.0, 0.4796], ["N", 0.6667, 0.1667, 0.4796], ["N", 0.8333, 0.5, 0.4796], ["N", 0.0, 0.8333, 0.4796], ["N", 1.0, 0.3333, 0.4796], ["Ga", 0.1667, 0.6667, 0.4373], ["Ga", 0.3333, 1.0, 0.4373], ["Ga", 0.1667, 0.1667, 0.4373], ["Ga", 0.3333, 0.5, 0.4373], ["Ga", 0.5, 0.8333, 0.4373], ["Ga", 0.5, 0.3333, 0.4373], ["Ga", 0.6667, 0.6667, 0.4373], ["Ga", 0.8333, 1.0, 0.4373], ["Ga", 0.6667, 0.1667, 0.4373], ["Ga", 0.8333, 0.5, 0.4373], ["Ga", 0.0, 0.8333, 0.4373], ["Ga", 1.0, 0.3333, 0.4373], ["N", 0.0, 0.5, 0.4235], ["N", 0.1667, 0.8333, 0.4235], ["N", 0.0, 0.0, 0.4235], ["N", 0.1667, 0.3333, 0.4235], ["N", 0.3333, 0.6667, 0.4235], ["N", 0.3333, 0.1667, 0.4235], ["N", 0.5, 0.5, 0.4235], ["N", 0.6667, 0.8333, 0.4235], ["N", 0.5, 0.0, 0.4235], ["N", 0.6667, 0.3333, 0.4235], ["N", 0.8333, 0.6667, 0.4235], ["N", 0.8333, 0.1667, 0.4235], ["Ga", 0.0, 0.5, 0.3813], ["Ga", 0.1667, 0.8333, 0.3813], ["Ga", 0.0, 0.0, 0.3813], ["Ga", 0.1667, 0.3333, 0.3813], ["Ga", 0.3333, 0.6667, 0.3813], ["Ga", 0.3333, 0.1667, 0.3813], ["Ga", 0.5, 0.5, 0.3813], ["Ga", 0.6667, 0.8333, 0.3813], ["Ga", 0.5, 0.0, 0.3813], ["Ga", 0.6667, 0.3333, 0.3813], ["Ga", 0.8333, 0.6667, 0.3813], ["Ga", 0.8333, 0.1667, 0.3813], ["N", 0.1667, 0.6667, 0.3675], ["N", 0.3333, 1.0, 0.3675], ["N", 0.1667, 0.1667, 0.3675], ["N", 0.3333, 0.5, 0.3675], ["N", 0.5, 0.8333, 0.3675], ["N", 0.5, 0.3333, 0.3675], ["N", 0.6667, 0.6667, 0.3675], ["N", 0.8333, 1.0, 0.3675], ["N", 0.6667, 0.1667, 0.3675], ["N", 0.8333, 0.5, 0.3675], ["N", 0.0, 0.8333, 0.3675], ["N", 1.0, 0.3333, 0.3675], ["H", 0.3333, 1.0, 0.3455], ["H", 0.1667, 0.1667, 0.3455], ["H", 0.3333, 0.5, 0.3455], ["H", 0.5, 0.8333, 0.3455], ["H", 0.6667, 0.6667, 0.3455], ["H", 0.6667, 0.1667, 0.3455], ["H", 0.8333, 0.5, 0.3455], ["H", 0.0, 0.8333, 0.3455], ["H", 1.0, 0.3333, 0.3455], ["Ga", 0.9983, 0.5046, 0.999], ["Ga", 0.1654, 0.8344, 1.0], ["Ga", 0.0021, 0.0039, 0.9988], ["Ga", 0.1669, 0.3346, 0.9981], ["Ga", 0.3322, 0.6642, 0.0025], ["Ga", 0.337, 0.1678, 0.003], ["Ga", 0.4981, 0.4976, 0.0004], ["Ga", 0.6722, 0.8374, 0.0034], ["Ga", 0.5022, 0.9982, 0.0015], ["Ga", 0.6691, 0.3379, 0.998], ["Ga", 0.8338, 0.6697, 0.9974], ["Ga", 0.8371, 0.1722, 0.9987], ["N", 0.1674, 0.6683, 0.0142], ["N", 0.3356, 0.9994, 0.0146], ["N", 0.1677, 0.1686, 0.0134], ["N", 0.3329, 0.4976, 0.0143], ["N", 0.5012, 0.8316, 0.0148], ["N", 0.5039, 0.335, 0.0146], ["N", 0.6662, 0.6661, 0.0134], ["N", 0.8377, 0.0071, 0.0141], ["N", 0.6682, 0.1689, 0.0127], ["N", 0.8337, 0.5048, 0.0137], ["N", 0.9981, 0.836, 0.0133], ["N", 0.0028, 0.3381, 0.0132], ["Ga", 0.1658, 0.6665, 0.056], ["Ga", 0.3332, 0.9993, 0.0564], ["Ga", 0.1659, 0.167, 0.0557], ["Ga", 0.3329, 0.4987, 0.0561], ["Ga", 0.4998, 0.833, 0.0568], ["Ga", 0.5017, 0.3341, 0.0562], ["Ga", 0.6671, 0.6656, 0.0558], ["Ga", 0.8351, 0.0023, 0.0561], ["Ga", 0.6676, 0.168, 0.0554], ["Ga", 0.8335, 0.5011, 0.0554], ["Ga", 0.999, 0.8334, 0.0554], ["Ga", 0.0008, 0.3345, 0.0553], ["N", 0.0, 0.5, 0.0699], ["N", 0.1667, 0.8333, 0.0699], ["N", 0.0, 0.0, 0.0699], ["N", 0.1667, 0.3333, 0.0699], ["N", 0.3333, 0.6667, 0.0699], ["N", 0.3333, 0.1667, 0.0699], ["N", 0.5, 0.5, 0.0699], ["N", 0.6667, 0.8333, 0.0699], ["N", 0.5, 0.0, 0.0699], ["N", 0.6667, 0.3333, 0.0699], ["N", 0.8333, 0.6667, 0.0699], ["N", 0.8333, 0.1667, 0.0699], ["Ga", 0.0, 0.5, 0.1121], ["Ga", 0.1667, 0.8333, 0.1121], ["Ga", 0.0, 0.0, 0.1121], ["Ga", 0.1667, 0.3333, 0.1121], ["Ga", 0.3333, 0.6667, 0.1121], ["Ga", 0.3333, 0.1667, 0.1121], ["Ga", 0.5, 0.5, 0.1121], ["Ga", 0.6667, 0.8333, 0.1121], ["Ga", 0.5, 0.0, 0.1121], ["Ga", 0.6667, 0.3333, 0.1121], ["Ga", 0.8333, 0.6667, 0.1121], ["Ga", 0.8333, 0.1667, 0.1121], ["N", 0.1667, 0.6667, 0.1259], ["N", 0.3333, 1.0, 0.1259], ["N", 0.1667, 0.1667, 0.1259], ["N", 0.3333, 0.5, 0.1259], ["N", 0.5, 0.8333, 0.1259], ["N", 0.5, 0.3333, 0.1259], ["N", 0.6667, 0.6667, 0.1259], ["N", 0.8333, 1.0, 0.1259], ["N", 0.6667, 0.1667, 0.1259], ["N", 0.8333, 0.5, 0.1259], ["N", 0.0, 0.8333, 0.1259], ["N", 1.0, 0.3333, 0.1259], ["Ga", 0.1667, 0.6667, 0.1681], ["Ga", 0.3333, 1.0, 0.1681], ["Ga", 0.1667, 0.1667, 0.1681], ["Ga", 0.3333, 0.5, 0.1681], ["Ga", 0.5, 0.8333, 0.1681], ["Ga", 0.5, 0.3333, 0.1681], ["Ga", 0.6667, 0.6667, 0.1681], ["Ga", 0.8333, 1.0, 0.1681], ["Ga", 0.6667, 0.1667, 0.1681], ["Ga", 0.8333, 0.5, 0.1681], ["Ga", 0.0, 0.8333, 0.1681], ["Ga", 1.0, 0.3333, 0.1681], ["N", 0.0, 0.5, 0.182], ["N", 0.1667, 0.8333, 0.182], ["N", 0.0, 0.0, 0.182], ["N", 0.1667, 0.3333, 0.182], ["N", 0.3333, 0.6667, 0.182], ["N", 0.3333, 0.1667, 0.182], ["N", 0.5, 0.5, 0.182], ["N", 0.6667, 0.8333, 0.182], ["N", 0.5, 0.0, 0.182], ["N", 0.6667, 0.3333, 0.182], ["N", 0.8333, 0.6667, 0.182], ["N", 0.8333, 0.1667, 0.182], ["Ga", 0.0, 0.5, 0.2242], ["Ga", 0.1667, 0.8333, 0.2242], ["Ga", 0.0, 0.0, 0.2242], ["Ga", 0.1667, 0.3333, 0.2242], ["Ga", 0.3333, 0.6667, 0.2242], ["Ga", 0.3333, 0.1667, 0.2242], ["Ga", 0.5, 0.5, 0.2242], ["Ga", 0.6667, 0.8333, 0.2242], ["Ga", 0.5, 0.0, 0.2242], ["Ga", 0.6667, 0.3333, 0.2242], ["Ga", 0.8333, 0.6667, 0.2242], ["Ga", 0.8333, 0.1667, 0.2242], ["N", 0.1667, 0.6667, 0.238], ["N", 0.3333, 1.0, 0.238], ["N", 0.1667, 0.1667, 0.238], ["N", 0.3333, 0.5, 0.238], ["N", 0.5, 0.8333, 0.238], ["N", 0.5, 0.3333, 0.238], ["N", 0.6667, 0.6667, 0.238], ["N", 0.8333, 1.0, 0.238], ["N", 0.6667, 0.1667, 0.238], ["N", 0.8333, 0.5, 0.238], ["N", 0.0, 0.8333, 0.238], ["N", 1.0, 0.3333, 0.238], ["H", 0.3333, 1.0, 0.26], ["H", 0.1667, 0.1667, 0.26], ["H", 0.3333, 0.5, 0.26], ["H", 0.5, 0.8333, 0.26], ["H", 0.6667, 0.6667, 0.26], ["H", 0.6667, 0.1667, 0.26], ["H", 0.8333, 0.5, 0.26], ["H", 0.0, 0.8333, 0.26], ["H", 1.0, 0.3333, 0.26], ["Ga", 0.1637, 0.5123, 0.9436], ["Ga", 0.2697, 0.8749, 0.7778], ["O", 0.6485, 0.7553, 0.856], ["O", 0.7397, 0.4564, 0.6932], ["O", 0.5957, 0.7004, 0.9163], ["N", 0.2288, 0.9801, 0.8054], ["O", 0.3566, 0.6912, 0.8663], ["O", 0.0213, 0.4645, 0.7944], ["O", 0.4797, 0.9609, 0.9615], ["O", 0.8727, 0.8968, 0.8037], ["Ga", 0.1061, 0.0007, 0.8874], ["Ga", 0.3363, 0.9993, 0.9488], ["O", 0.4364, 0.3379, 0.8005], ["Hf", 0.8386, 0.3411, 0.9352], ["O", 0.9383, 0.9898, 0.7466], ["O", 0.6295, 0.2574, 0.7485], ["Hf", 0.5074, 0.8034, 0.9418], ["O", 0.3403, 0.6512, 0.9617], ["O", 0.6621, 0.3203, 0.6444], ["O", 0.4885, 0.3439, 0.9118], ["O", 0.6397, 0.672, 0.6967], ["Ga", 0.9552, 0.3634, 0.8277], ["O", 0.9802, 0.0154, 0.9587], ["N", 0.0502, 0.038, 0.8521], ["O", 0.3476, 0.4721, 0.8814], ["O", 0.3484, 0.1797, 0.6408], ["O", 0.2785, 0.4631, 0.7591], ["Hf", 0.0092, 0.8235, 0.6707], ["O", 0.0513, 0.5643, 0.8558], ["O", 0.6789, 0.8561, 0.963], ["N", 0.0045, 0.5212, 0.9579], ["Ga", 0.3415, 0.2882, 0.7199], ["O", 0.9767, 0.4922, 0.6427], ["O", 0.2903, 0.6376, 0.698], ["O", 0.4632, 0.9872, 0.8521], ["N", 0.3307, 0.7468, 0.7835], ["O", 0.2689, 0.1383, 0.7473], ["Ga", 0.035, 0.1945, 0.9309], ["O", 0.4383, 0.0116, 0.7568], ["N", 0.1951, 0.6719, 0.9112], ["Hf", 0.1478, 0.6243, 0.6674], ["Hf", 0.8295, 0.348, 0.6713], ["O", 0.9806, 0.8423, 0.9093], ["O", 0.385, 0.0281, 0.9108], ["O", 0.0602, 0.3286, 0.8545], ["O", 0.8264, 0.1874, 0.6456], ["Hf", 0.8382, 0.8606, 0.9348], ["O", 0.8556, 0.0163, 0.6879], ["O", 0.7989, 0.3663, 0.8402], ["Ga", 0.5223, 0.7992, 0.7812], ["O", 0.8444, 0.5202, 0.7495], ["O", 0.623, 0.828, 0.6445], ["N", 0.84, 0.6834, 0.6479], ["Ga", 0.3596, 0.3418, 0.6612], ["N", 0.8294, 0.686, 0.9556], ["Hf", 0.718, 0.7097, 0.8225], ["Hf", 0.033, 0.7021, 0.9341], ["O", 0.8232, 0.5221, 0.9039], ["Hf", 0.8379, 0.0336, 0.7795], ["Ga", 0.0425, 0.9159, 0.8225], ["Ga", 0.5485, 0.3328, 0.8303], ["O", 0.0363, 0.3728, 0.9124], ["O", 0.2027, 0.9128, 0.8693], ["Ga", 0.0591, 0.1226, 0.6768], ["O", 0.6869, 0.2087, 0.9034], ["O", 0.5358, 0.9014, 0.9035], ["N", 0.1793, 0.3419, 0.9563], ["Ga", 0.3301, 0.0414, 0.8401], ["Hf", 0.6274, 0.0764, 0.7367], ["N", 0.4962, 0.3936, 0.7452], ["Hf", 0.1849, 0.4436, 0.7166], ["Hf", 0.7651, 0.8613, 0.7177], ["O", 0.8534, 0.2039, 0.9589], ["O", 0.1723, 0.2889, 0.6492], ["O", 0.4901, 0.4674, 0.9604], ["Hf", 0.4465, 0.1983, 0.7714], ["N", 0.6942, 0.366, 0.9575], ["N", 0.1876, 0.179, 0.9095], ["Ga", 0.9831, 0.6806, 0.7312], ["Ga", 0.4914, 0.1763, 0.6605], ["O", 0.35, 0.1639, 0.963], ["N", 0.6677, 0.9169, 0.7506], ["Hf", 0.6791, 0.0049, 0.6667], ["Ga", 0.454, 0.4862, 0.7745], ["Ga", 0.6826, 0.567, 0.6689], ["O", 0.1526, 0.7976, 0.6457], ["O", 0.6861, 0.1632, 0.6953], ["Ga", 0.0994, 0.987, 0.7359], ["O", 0.7638, 0.0888, 0.8563], ["N", 0.5093, 0.5132, 0.6478], ["Ga", 0.5024, 0.6614, 0.8796], ["O", 0.8576, 0.0444, 0.9119], ["O", 0.9221, 0.1865, 0.8101], ["Hf", 0.1682, 0.5103, 0.8792], ["O", 0.5129, 0.0261, 0.6471], ["O", 0.6461, 0.9668, 0.8027], ["N", 0.5682, 0.6586, 0.7912], ["O", 0.5729, 0.8679, 0.6978], ["Ga", 0.6664, 0.4255, 0.7303], ["O", 0.9177, 0.7255, 0.8349], ["O", 0.0656, 0.6977, 0.6957], ["O", 0.0178, 0.9905, 0.6458], ["Ga", 0.2009, 0.5661, 0.7761], ["Ga", 0.6234, 0.0732, 0.8296], ["Hf", 0.3344, 0.8474, 0.8846], ["Ga", 0.3245, 0.2978, 0.9431], ["Ga", 0.3318, 0.2984, 0.8829], ["O", 0.1443, 0.2444, 0.7098], ["Ga", 0.712, 0.0558, 0.8941], ["O", 0.6717, 0.5147, 0.8399], ["O", 0.896, 0.7738, 0.7131], ["O", 0.3205, 0.6511, 0.6442], ["Hf", 0.4691, 0.6639, 0.6762], ["Hf", 0.8648, 0.5513, 0.8591], ["O", 0.8286, 0.2042, 0.7553], ["Ga", 0.5152, 0.1987, 0.8954], ["O", 0.1185, 0.0056, 0.6958], ["O", 0.5577, 0.1857, 0.81], ["N", 0.1679, 0.8482, 0.9597], ["O", 0.3625, 0.4578, 0.6957], ["Ga", 0.9098, 0.3965, 0.7607], ["O", 0.0234, 0.4195, 0.69], ["O", 0.114, 0.8345, 0.752], ["N", 0.4253, 0.2208, 0.8606], ["Ga", 0.955, 0.1313, 0.8468], ["O", 0.0817, 0.518, 0.7427], ["O", 0.4362, 0.2569, 0.6895], ["Hf", 0.6615, 0.502, 0.9362]]}, "definitions": "The barrier for holes is the channel's valence edge less the insulator's, and that for electrons is the insulator's conduction edge less the channel's. By our own rule, the glass's valence edge passes over one filled level for every 20 anions, which in oxides usually puts it 0.2 to 0.7 eV under the highest, and with nitrogen can put it further. Its conduction edge passes over up to as many empty levels that are spread over fewer than ten atoms.", "run_times": ["r²SCAN and HSE06 on the channel's crystal (4 atoms): 11 s on 16 vCPUs (Intel Xeon).", "melt, quench and vibrations of the glass with PET-MAD, 6 runs (115 atoms): 1,397 to 2,280 s each on 4 vCPUs (AMD EPYC, Intel Xeon).", "r²SCAN relaxation of the glass in the DFT code, 6 runs (115 atoms): 350 to 626 s each on 16 vCPUs (Intel Xeon).", "levels of the glass in the DFT code, once with HSE06 and twice with dielectric-dependent PBE0, 6 runs (115 atoms): 727 to 950 s each on 16 vCPUs (Intel Xeon).", "melt and quench of the insulator on the channel with PET-MAD, 10 runs (296 atoms): 914 to 2,823 s each on 16 vCPUs (AMD EPYC, Intel Xeon).", "r²SCAN relaxation of the stack in the DFT code, 10 runs (386 atoms): 538 to 1,418 s each on 16 vCPUs (Intel Xeon)."]}